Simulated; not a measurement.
{"formula": "CeGaTe2", "space_group": "P2_1/m", "property": "electric field gradients and quadrupole couplings", "method": {"name": "r²SCAN+rVV10", "program": "dft", "known_error": "In our tests on 74 crystals, none a known magnet or with a U, 83 quadrupole couplings lay typically 10% from the measured ones, but small ones can be far off, and in four salts with nearly degenerate d orbitals Fe's Mössbauer splittings were mostly 1.6 to 3 times too large."}, "notes": ["The gradients are for atoms at rest. Vzz is the tensor's principal value of largest size. A coupling is the size of eQVzz/h, for the isotope's tabulated quadrupole moment Q (Stone, IAEA, INDC(NDS)-0833, 2021). A site's number counts its element's sites in the structure's order.", "Spin–orbit coupling is left out, which can move the gradients at and beside Ce and Te. In our tests it moved some heavy elements' by next to nothing, and Bi's in Bi₂Se₃ by over half.", "The gradients are those of the magnetic state, whose order, uneven filling of the orbitals or slight distortion can give a site a gradient or an asymmetry that the structure's symmetry forbids. Where it makes a site's atoms differ, the largest is given. An NQR line leaves out the hyperfine field of that order, which would split it.", "The remaining notes are on the crystal's structure and ground state.", "r²SCAN leaves the 4f electron of trivalent Ce at the Fermi level, which can make an insulator a metal. A partly filled 4f shell has several states in r²SCAN, and a calculation can end in one that is up to 0.1 eV per atom above the lowest.", "Beside the open 4f shell of trivalent Ce, Eu or Yb, the gap in r²SCAN+rVV10 usually opens at the 4f levels, and was 4 to 8 times too narrow in our tests on five oxides.", "r²SCAN+rVV10 can choose the wrong magnetic order, or give one to a crystal that really has none."], "caution": "Some of these results are doubtful; see the notes after them.", "values": {"sites": {"Ce": {"Vzz_1e21_V_per_m2": null}, "Ga": {"Vzz_1e21_V_per_m2": -9.87, "asymmetry": 0.34, "Vzz_axis": "towards a neighbouring Te", "isotope": "69Ga", "quadrupole_coupling_size_MHz": 40.8, "highest_NQR_line_MHz": 20.8}, "Te1": {"Vzz_1e21_V_per_m2": -10.3, "asymmetry": 0.45}, "Te2": {"Vzz_1e21_V_per_m2": 13.2, "asymmetry": 0.57}}}, "structure": {"cell": {"a": 6.243, "b": 4.455, "c": 8.8, "beta": 110.48}, "sites": [["Ce", "2e", 0.1361, 0.25, 0.2922], ["Ga", "2e", 0.2631, 0.25, 0.8128], ["Te", "2e", 0.7049, 0.25, 0.4216], ["Te", "2e", 0.7249, 0.25, 0.9298]], "relaxed_in": "r²SCAN+rVV10", "starting_structure": "a calculated one from the Alexandria database"}, "ground_state": {"method": "r²SCAN+rVV10", "program": "dft", "energy_above_hull_meV_per_atom": 26, "magnetic_order": "antiferromagnetic"}, "notes_on_the_results": {"notes": ["In 10²¹ V/m², Vzz comes out as −1.07 (asymmetry 0.89) at Ce. That isn't given as a value, since the f shell may be partly filled, and this calculation can't be relied on for which of its orbitals are filled.", "By Löwdin's projections, Ga's p orbital along the axis of Vzz holds 0.67 electrons, and the two across it 0.50 each on average. These counts move charge from anions to cations, so they compare only between sites with like neighbours, and to about 0.03 electron. In our tests an imbalance of under 0.2 electron followed the gradient poorly.", "Where the asymmetry is near 1, Vzz's sign and axis say little.", "The remaining notes are on the crystal's structure and ground state.", "In its magnetic order, a distortion shifts atoms by up to 0.02 Å, which is averaged out in the structure that is given."]}, "run_times": {"this_property": ["r²SCAN+rVV10 single point with electric field gradients (16 atoms, 100 k-points, spin-polarised): 9.5 min on 16 vCPUs (Intel Xeon).", "r²SCAN+rVV10 single point (16 atoms, 100 k-points, spin-polarised): 7.6 min on 16 vCPUs (AMD EPYC).", "Together these used 4.6 vCPU-hours."]}}